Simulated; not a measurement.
{"what": "One Xe atom of 6.8 eV hits bare Pt(111), at 45° from the normal, as an ion from a plasma would", "aimed_at": "point 11 of an evenly scattered sequence, travelling at 17° from the x axis", "series": "Other records change one of the energy, the projectile, the angle, the aim and the surface.", "method": "Born–Oppenheimer dynamics on r²SCAN forces from plane-wave PAW DFT in VASP, at a cutoff of 400 eV, with the PAW files Pt and Xe_GW, the Γ point, Gaussian smearing of 0.2 eV and no dipole correction. Our script moved the atoms by velocity Verlet, with a varying time step. The slab was relaxed in r²SCAN, to forces of 0.02 eV/Å, and starts at rest, with no thermal or zero-point motion. The Xe arrives as a neutral atom with 6.8 eV far from the surface, and stands for an ion that has been neutralised on its way in. The atoms at the slab's back are on weak springs, with friction and a mass of at least 16 daltons, so that they take up the shock as a deep solid would. Atoms over 5.5 Å to the side of the first contact have a weaker friction, which takes up what would have spread sideways, unless the projectile has touched them or they're off their sites. Spin-polarised states are tried as atoms come loose, but only for H and for those with two or more unpaired electrons when free, and not always for fast ones, which can be taken out from 1 Å beyond a bond's length. If a trial's state is lower, and the atom or group that gains the moment is loose, that gets the difference back as motion, having been pulled back by too high a state. Otherwise the difference is lost. Whatever comes clear of the slab is taken out of the cell, and its energy is corrected for the rest of its way by calculating it and the slab apart. The run ends 60 fs after the last atom had 1 eV or was on its way out, or at a limit of time or steps. It goes on for up to 510 fs after the hardest collision while a halogen, or a projectile heavier than He, is driven in and most of the energy is potential, since it may then rebound. If a bond has changed, an atom other than H is over 2 Å from its place, or the slab has gained or lost an atom, it's then relaxed with its back held, which is a sudden quench.", "surface": "The slab was cut from the bulk crystal, with 5 atomic layers. The lowest 2 are held at the bulk's places. For this impact it was repeated sideways, to 2.33 times the area. The cell is Pt₁₄₀, over 187 Å², and 9.0 Å thick. Here only 28 atoms count as its back, and the rest are free.", "known_errors": "This is one trajectory, and no yield or mean. The first collision changes smoothly with the aim and the energy, but what leaves and what damage stays can change wholly with a shift of a few tenths of an Å, as a real surface's vibrations would bring. The surface is undamaged, where one under a plasma is soon disordered. The electrons stay in their ground state, so an ion's neutralisation energy and any heating of the electrons are left out. The usual cells' sizes and frictions were tested with the learned potential NEP89 and a ZBL repulsion, on 780 impacts of Ar at 25 to 75 eV on 13 surfaces, against cells of about 800 to 1,500 atoms, which for the amorphous ones were wider but no deeper. The projectile's fate was the same in 97%, and the energy that it kept differed by a mean 0.4% of the impact's. Where either cell lost an atom off its top, both lost as many in about 70%. The counts of broken bonds differed by 28% of their mean. In r²SCAN this method passed our check against measured scattering and trapping of noble gases on Pt and W, which doesn't test damage or sputtering. For Xe of 4 to 14 eV on Pt(111), the 89 of 96 trajectories that left at the measured angles lost a mean 47% of their energy, against 53% measured at 800 K (Rettner, Barker and Bethune, Phys. Rev. Lett. 67, 2183 (1991), read off a later replot). Their mean error was 11% of the loss, and 34% of its larger changes, of which 94% had the right sign. That met the mark that we had set beforehand. Of He atoms of 8, 15 and 25 eV on W(100), in a narrower cell of 64 atoms with the c(2×2) reconstruction, 0 of 32, 4 of 32, 9 of 32 weren't reflected, which a thin slab and a short run overstate, against 1%, 6%, 20% measured (van Gorkum and Kornelsen, Radiat. Eff. 52, 25 (1980)). That met the mark that we had set beforehand.", "depths": "Depths count down from the host's top, which is the highest atom of its own elements in the slab at rest, outside any loose molecule, and are negative above that. Bonds are judged by distance.", "first_atoms_near_the_line_of_flight_in_r²SCAN": [{"atom": "Pt", "depth_Å": 0.0, "off_the_line_by_Å": 1.17, "bonded_to": "9 Pt", "its_shortest_bond_Å": 2.77, "Bader_charge_e": -0.05}, {"atom": "Pt", "depth_Å": 0.0, "off_the_line_by_Å": 1.94, "bonded_to": "9 Pt", "its_shortest_bond_Å": 2.77, "Bader_charge_e": -0.05}, {"atom": "Pt", "depth_Å": 0.0, "off_the_line_by_Å": 1.02, "bonded_to": "9 Pt", "its_shortest_bond_Å": 2.77, "Bader_charge_e": -0.05}, {"atom": "Pt", "depth_Å": 2.33, "off_the_line_by_Å": 1.9, "bonded_to": "12 Pt", "its_shortest_bond_Å": 2.77, "Bader_charge_e": 0.04}], "outcome_in_r²SCAN": "The Xe is reflected, and keeps 3.65 eV (53.6% of its energy). Nothing else leaves within 400 fs. No bond is left broken or new.", "the_trajectory_in_r²SCAN": {"fs": 400, "steps": 79, "the_projectile's_greatest_depth_Å": -1.86, "its_closest_approaches_Å": {"Pt": 2.17}, "what_came_clear": [{"what": "Xe", "through": "the top", "clear_after_fs": 340, "kinetic_energy_far_away_eV": 3.65, "degrees_from_the_normal": 55, "turned_by_degrees": 82, "cost_of_the_rest_of_its_way_when_taken_out_eV": 0.04}], "greatest_kinetic_energy_of_one_of_the_slab's_atoms_eV": {"Pt": {"in_the_trajectory": 1.66, "from_a_head-on_collision_of_two_free_atoms": 6.54}}, "where_the_energy_is_at_the_end_eV": {"the_motion_of_all_that_left": 3.65, "the_motion_of_all_that_stayed": 1.3, "potential_energy": 1.05, "taken_up_by_friction": 0.76, "lost_by_the_total's_error": 0.04}, "some_steps": {"columns": ["fs", "the projectile's depth, Å", "its kinetic energy, eV", "its nearest atom, Å", "the slab's kinetic energy, eV", "the potential energy, eV"], "rows": [[1.3, -4.24, 6.87, "Pt 4.46", 0.0, -0.07], [24.0, -3.72, 6.9, "Pt 3.98", 0.0, -0.11], [44.4, -3.26, 6.89, "Pt 3.51", 0.0, -0.1], [64.9, -2.8, 6.72, "Pt 3.10", 0.0, 0.07], [85.9, -2.35, 6.15, "Pt 2.71", 0.02, 0.62], [108.7, -1.96, 4.11, "Pt 2.23", 0.27, 2.4], [119.8, -1.87, 2.84, "Pt 2.17", 0.92, 3.05], [143.7, -1.95, 3.04, "Pt 2.53", 1.88, 1.85], [201.3, -2.65, 3.75, "Pt 3.20", 1.25, 1.74], [256.4, -3.43, 3.78, "Pt 3.74", 1.09, 1.77], [284.1, -3.82, 3.74, "Pt 4.14", 1.13, 1.69], [339.7, -4.58, 3.69, "Pt 4.77", 1.51, 1.13], [381.7, null, null, null, 1.43, 1.03]]}}, "the_hardest_collision": {"about": "The step with the greatest force on the projectile, before anything had left. Its potential energy counts from the slab at rest and the projectile far away, and is a single point in each method on r²SCAN's structures. ", "fs": 119.8, "depth_Å": -1.87, "nearest_atom": "Pt", "distance_Å": 2.17, "r²SCAN_force_eV_per_Å": 11.5, "the_projectile's_kinetic_energy_eV": 2.84, "potential_energy_eV": {"r²SCAN": 3.05, "r²SCAN+rVV10": 2.72, "PBEsol": 2.48, "RPBE": 3.89}, "the_methods'_spread": "1.41 eV, which is 21% of the impact's energy"}, "starting_structure": {"about": "36 atoms at and beneath the first contact, relaxed in r²SCAN. All places are in Cartesian Å, with x and y from the aim, and z from the host's top. The line of flight crosses x = y = 0 at z = 2.00.", "cell": [[14.422, 2.776, 0.0], [-9.615, 11.102, 0.0], [0.0, 0.0, 23.0]], "atoms": ["Pt -1.48 0.89 0.00", "Pt -1.49 -1.89 0.00", "Pt -3.89 -0.50 0.00", "Pt 0.92 -3.28 0.00", "Pt -3.89 2.27 0.00", "Pt 3.32 0.89 0.00", "Pt 0.92 5.05 0.00", "Pt 3.32 3.66 0.00", "Pt 0.92 -0.50 0.00", "Pt 0.92 2.28 0.00", "Pt -1.49 3.66 0.00", "Pt -3.89 -3.28 0.00", "Pt -1.49 -4.66 0.00", "Pt 3.32 -1.89 0.00", "Pt -6.29 0.89 0.00", "Pt -6.29 -1.89 0.00", "Pt -2.29 -0.50 -2.33", "Pt 0.12 0.89 -2.33", "Pt 0.12 -1.88 -2.33", "Pt -2.29 2.28 -2.33", "Pt -2.29 -3.27 -2.33", "Pt 2.52 -0.50 -2.33", "Pt -4.69 0.89 -2.33", "Pt 0.12 3.67 -2.33", "Pt -4.69 -1.89 -2.33", "Pt 2.52 2.28 -2.33", "Pt 0.12 -4.66 -2.33", "Pt 2.52 -3.27 -2.33", "Pt -4.69 3.67 -2.33", "Pt -0.69 -0.50 -4.62", "Pt -3.09 0.89 -4.62", "Pt -0.68 2.28 -4.62", "Pt -3.09 -1.88 -4.62", "Pt 1.72 0.89 -4.62", "Pt -0.68 -3.27 -4.62", "Pt 1.72 -1.88 -4.62"]}, "run_times": ["r²SCAN relaxation in VASP (140 atoms): 4,048 s on 32 vCPUs (AMD EPYC).", "single points of a free atom or molecule in VASP, in several spin states (r²SCAN) (1 atoms): 139 s on 16 vCPUs (AMD EPYC).", "a leg of a r²SCAN trajectory in VASP, 2 runs (141 atoms): 1,373 to 12,225 s each on 32 vCPUs (AMD EPYC).", "single points in VASP (r²SCAN, r²SCAN+rVV10, PBEsol, RPBE), 2 runs (140 to 141 atoms): 1,121 to 1,139 s each on 32 vCPUs (Intel Xeon).", "single points of a free atom or molecule in VASP, in several spin states (r²SCAN, r²SCAN+rVV10, PBEsol, RPBE) (1 atoms): 111 s on 16 vCPUs (AMD EPYC).", "r²SCAN single point in VASP, with Bader's charges by critic2 (140 atoms): 1,088 s on 32 vCPUs (Intel Xeon)."]}